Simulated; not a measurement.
{"formula": "ZrZnAl", "space_group": "Imma", "property": "electric field gradients and quadrupole couplings", "method": {"name": "r²SCAN", "program": "dft", "known_error": "In our tests on 74 crystals, none a known magnet or with a U, 83 quadrupole couplings lay typically 10% from the measured ones, but small ones can be far off, and in four salts with nearly degenerate d orbitals Fe's Mössbauer splittings were mostly 1.6 to 3 times too large."}, "notes": ["The gradients are for atoms at rest. Vzz is the tensor's principal value of largest size. A coupling is the size of eQVzz/h, for the isotope's tabulated quadrupole moment Q (Stone, IAEA, INDC(NDS)-0833, 2021)."], "caution": "Some of these results are doubtful; see the notes after them.", "structure": {"cell": {"a": 5.199, "b": 5.308, "c": 7.405}, "sites": [["Zr", "4e", 0, 0.25, 0.6277], ["Zn", "4c", 0.25, 0.25, 0.25], ["Al", "4a", 0, 0, 0]], "relaxed_in": "r²SCAN", "starting_structure": "a guess, made by putting other elements into another crystal's structure, and relaxing or resizing it with learned potentials"}, "values": {"sites": {"Zr": {"Vzz_1e21_V_per_m2": 0.6, "asymmetry": 0.51, "isotope": "91Zr", "quadrupole_coupling_size_MHz": 2.56, "highest_NQR_line_MHz": 0.733}, "Zn": {"Vzz_1e21_V_per_m2": 2.59, "asymmetry": 0.16, "isotope": "67Zn", "quadrupole_coupling_size_MHz": 7.64, "highest_NQR_line_MHz": 2.28}, "Al": {"Vzz_1e21_V_per_m2": 1.57, "asymmetry": 0.03, "Vzz_axis": "at 34° to its shortest bond (to Zn)", "isotope": "27Al", "quadrupole_coupling_size_MHz": 5.58, "highest_NQR_line_MHz": 1.67}}}, "ground_state": {"method": "r²SCAN", "program": "dft", "energy_above_hull_meV_per_atom": 0, "magnetic_order": "antiferromagnetic", "kind_of_order_is_decided_in_this_method": false}, "notes_on_the_results": {"notes": ["Among the atoms of Al, Vzz lies along 2 different directions.", "By Löwdin's projections, Al's p orbital along the axis of Vzz holds 0.90 electrons, and the two across it 0.98 each on average. These counts move charge from anions to cations, so they compare only between sites with like neighbours, and to about 0.03 electron. In our tests an imbalance of under 0.2 electron followed the gradient poorly.", "At Zr and Zn, a coarser mesh of k-points may change the gradient by up to a quarter, or by 0.04 × 10²¹ V/m² where it is small.", "The gradients are those of the magnetic state, whose order, uneven filling of the orbitals or slight distortion can give a site a gradient or an asymmetry that the structure's symmetry forbids. Where it makes a site's atoms differ, the largest is given. Vzz runs from +1.40 to +1.57 at Al. An NQR line leaves out the hyperfine field of that order, which would split it.", "The remaining notes are on the crystal's structure and ground state.", "The magnetic order is undecided, since the lowest states are too close to rank with confidence. DFT often gives a metal weak moments that the real one lacks, so this one's may not be real.", "In its magnetic order, a distortion strains the crystal by up to 0.3% and shifts atoms by up to 0.01 Å, which is averaged out in the structure that is given."]}, "run_times": {"this_property": ["r²SCAN single point with electric field gradients, 2 runs (12 atoms, spin-polarised): 35 s (500 k-points) and 40 s (864 k-points) on 16 vCPUs (AMD EPYC).", "r²SCAN single point (12 atoms, 500 k-points, spin-polarised): 36 s on 16 vCPUs (AMD EPYC).", "Together these used 30 vCPU-minutes."]}}